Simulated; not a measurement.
{"formula": "Co4Nb2O9", "space_group": "P-3c1", "property": "a calculation that gave no result", "of": "the electronic and static permittivities, Born charges and optical vibrations at Γ", "method": {"name": "the dielectric response, starting from the crystal as relaxed in r²SCAN+rVV10", "program": "our DFT code", "in_general": "Perturbation theory gives the electronic permittivity and, except in most magnets, the Born charges. Where it can't take the ground state's functional, another stands in. Harmonic vibrations give the ions' part. Against measurements, r²SCAN's electronic permittivity was typically 5% off (HSE06's 2%), at worst 31% high or 66% low, and the top frequency 3%. Across 120 crystals, r²SCAN's static permittivity was typically 4% off below 20, and 21% above. Our DFT code gives the electrons' response and force constants. A repeat uses VASP. Our own scripts take slopes where runs give only forces or Berry phases, impose symmetry and sum rules, find the modes, and apply Gonze and Lee's formulas."}, "notes": ["Its times may leave out other runs that it had begun."], "structure": {"cell": {"a": 5.123, "c": 14.053}, "sites": [["Co", "4d", "1/3", "2/3", 0.015], ["Co", "4d", "1/3", "2/3", 0.3083], ["Nb", "4c", 0, 0, 0.1419], ["O", "6f", 0.2923, 0, 0.25], ["O", "12g", 0.0216, 0.3449, 0.9165]], "relaxed_in": "r²SCAN+rVV10", "starting_structure": "a measured one from the Crystallography Open Database"}, "notes_on_the_results": {"notes": ["It was stopped before it finished."]}, "run_times": {"this_calculation": ["Our DFT code, r²SCAN+rVV10 single point with Berry-phase polarisation, 46 runs (60 atoms, 120 k-points, spin-polarised): 14 to 87 min each on 32 vCPUs, summing to 28 h.", "Our DFT code, r²SCAN+rVV10 single point with Berry-phase polarisation, with its SCF unconverged, 5 runs (60 atoms, 120 k-points, spin-polarised): 16 to 48 min each on 32 vCPUs, summing to 2.4 h.", "Our DFT code, HSE06 single point (60 atoms, 16 k-points, spin-polarised): 3.1 min on 16 vCPUs (AMD EPYC).", "Our DFT code, PBEsol+U single point, 3 runs (60 atoms, spin-polarised): from 11 s (16 k-points) to 29 s (60 k-points) on 16 vCPUs (AMD EPYC), summing to 58 s.", "Our DFT code, r²SCAN+rVV10 finite-difference Γ-point phonons with their ground state (60 atoms, 36 k-points, spin-polarised): 15 h on 16 vCPUs (Intel Xeon).", "Our DFT code, PBEsol+U search for the lowest filling of the orbitals (60 atoms, 6 k-points, spin-polarised, light settings): 98 s on 16 vCPUs (AMD EPYC).", "Our DFT code, HSE06 DFPT permittivity and Born charges with their ground state, unfinished (60 atoms, 16 k-points, spin-polarised): 20 h on 32 vCPUs (AMD EPYC).", "Our DFT code, PBEsol+U relaxation (60 atoms, 16 k-points, spin-polarised, 6 steps): 27 s on 16 vCPUs (AMD EPYC).", "Our DFT code, PBEsol+U single point with band energies, 3 runs (60 atoms, 60 k-points, spin-polarised): from 41 s (bands at 15 k-points) to 71 s (bands at 56 k-points) on 16 vCPUs, summing to 2.6 min.", "Our DFT code, PBEsol+U DFPT Γ-point phonons, permittivity and Born charges with their ground state (60 atoms, 24 k-points, 64-point k-mesh for the field's response in a reduced basis, spin-polarised): 4.0 h on 32 vCPUs (AMD EPYC).", "Together these used 1973 vCPU-hours."]}}